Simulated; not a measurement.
{"series": "Defects on O's site in rutile GeO2, at a charge of −1, as scatterers of heat", "what_changes": "the guest", "about": "These values are gathered from the members' own records, and the series may have further members that aren't given here. A pair of members is compared in the methods that have both. The methods disagree on it if two put it in opposite orders, each by more than any stated margin, and it's otherwise too close to tell if one is within that margin. Signs are counted likewise. A percentage is null where the mean size is within the margin. Agreement between methods doesn't show that they're right.", "quantities": [{"quantity": "the thermal resistivity that 1e20 defects per cm³ add at 300 K, in m K/kW", "methods_and_checks": ["Each value is from VASP's force constants in that method, our T-matrix for one defect, and phono3py's Boltzmann equation, with our own sum over the three lowest branches. HSE06 and PBEsol take part of their force constants from r²SCAN, so the three aren't independent. Scattering by free carriers is left out, and for dopants that give them the measured added resistivity is typically four times r²SCAN's. For other impurities r²SCAN's is typically off by a factor of 1.6, either way. Both missed our pass mark of 1.5. Defects nearly always lower the conductivity, so the tally of signs says little here."], "members": [{"member": "C", "r²SCAN": 1.78, "HSE06": 1.74, "PBEsol": 2.14}, {"member": "N", "r²SCAN": 0.807, "HSE06": 0.833, "PBEsol": 0.961}], "agreement": {"all methods": {"on_each_member's_sign": {"agree": 2, "disagree": 0}, "on_each_pair's_order": {"agree": 1, "disagree": 0}}, "HSE06 against r²SCAN": {"on_each_member's_sign": {"agree": 2, "disagree": 0}, "on_each_pair's_order": {"agree": 1, "disagree": 0}, "mean_difference": -0.007, "mean_absolute_difference_as_percent_of_the_mean_size": 2.6, "mean_absolute_difference_in_changes_between_members_as_percent_of_their_mean_size": 6.8}, "PBEsol against r²SCAN": {"on_each_member's_sign": {"agree": 2, "disagree": 0}, "on_each_pair's_order": {"agree": 1, "disagree": 0}, "mean_difference": 0.257, "mean_absolute_difference_as_percent_of_the_mean_size": 19.9, "mean_absolute_difference_in_changes_between_members_as_percent_of_their_mean_size": 21.2}}}, {"quantity": "the fall in the conductivity, as a mean over directions, at 300 K with 1e20 defects per cm³, in per cent", "methods_and_checks": ["Each value is from VASP's force constants in that method, our T-matrix for one defect, and phono3py's Boltzmann equation, with our own sum over the three lowest branches. HSE06 and PBEsol take part of their force constants from r²SCAN, so the three aren't independent. Scattering by free carriers is left out, and for dopants that give them the measured added resistivity is typically four times r²SCAN's. For other impurities r²SCAN's is typically off by a factor of 1.6, either way. Both missed our pass mark of 1.5. Defects nearly always lower the conductivity, so the tally of signs says little here."], "members": [{"member": "C", "r²SCAN": 8.7, "HSE06": 8.2, "PBEsol": 8.8}, {"member": "N", "r²SCAN": 4.1, "HSE06": 4.1, "PBEsol": 4.1}], "agreement": {"margin": 1.0, "all methods": {"on_each_member's_sign": {"agree": 2, "disagree": 0}, "on_each_pair's_order": {"agree": 1, "disagree": 0}}, "HSE06 against r²SCAN": {"on_each_member's_sign": {"agree": 2, "disagree": 0}, "on_each_pair's_order": {"agree": 1, "disagree": 0}, "mean_difference": -0.25, "mean_absolute_difference_as_percent_of_the_mean_size": 3.9, "mean_absolute_difference_in_changes_between_members_as_percent_of_their_mean_size": 10.9}, "PBEsol against r²SCAN": {"on_each_member's_sign": {"agree": 2, "disagree": 0}, "on_each_pair's_order": {"agree": 1, "disagree": 0}, "mean_difference": 0.05, "mean_absolute_difference_as_percent_of_the_mean_size": 0.8, "mean_absolute_difference_in_changes_between_members_as_percent_of_their_mean_size": 2.2}}}, {"quantity": "the guest's mean stiffness against being moved alone, as a change in per cent from that of the atom that it replaces", "methods_and_checks": ["Each value is from VASP's force constants in that method, our T-matrix for one defect, and phono3py's Boltzmann equation, with our own sum over the three lowest branches. HSE06 and PBEsol take part of their force constants from r²SCAN, so the three aren't independent. Scattering by free carriers is left out, and for dopants that give them the measured added resistivity is typically four times r²SCAN's. For other impurities r²SCAN's is typically off by a factor of 1.6, either way. Both missed our pass mark of 1.5."], "members": [{"member": "C", "r²SCAN": 34.0, "HSE06": 35.0, "PBEsol": 35.0}, {"member": "N", "r²SCAN": 45.0, "HSE06": 47.0, "PBEsol": 47.0}], "agreement": {"margin": 2.0, "all methods": {"on_each_member's_sign": {"agree": 2, "disagree": 0}, "on_each_pair's_order": {"agree": 1, "disagree": 0}}, "HSE06 against r²SCAN": {"on_each_member's_sign": {"agree": 2, "disagree": 0}, "on_each_pair's_order": {"agree": 1, "disagree": 0}, "mean_difference": 1.5, "mean_absolute_difference_as_percent_of_the_mean_size": 3.8, "mean_absolute_difference_in_changes_between_members_as_percent_of_their_mean_size": 9.1}, "PBEsol against r²SCAN": {"on_each_member's_sign": {"agree": 2, "disagree": 0}, "on_each_pair's_order": {"agree": 1, "disagree": 0}, "mean_difference": 1.5, "mean_absolute_difference_as_percent_of_the_mean_size": 3.8, "mean_absolute_difference_in_changes_between_members_as_percent_of_their_mean_size": 9.1}}}]}